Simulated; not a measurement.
{"step": "Ru(C6H6)(chd)* + O* → Ru(C6H6)* + cyclo[CH(O)CH2CH2CHCHCH]*", "abbreviations": {"chd": "1,3-cyclohexadiene, C6H8", "C6H6": "benzene, C6H6"}, "face": "Ru(10-11)", "about": "Part of a network of reactions for the thermal atomic layer deposition of Ru on itself. The slab was cut from the crystal at rev-vdW-DF2's lattice (a = 2.711, c = 4.276 Å), and is 6.5 Å thick, with its lowest 50% of atoms held. In rev-vdW-DF2 its surface energy is 10% above that of the lowest face that was tried, (0001). In rev-vdW-DF2's tests of this slab with Cl, CO and an adatom, a finer k-mesh than the energies' moved an energy of adsorption by up to 0.02 eV (1.0%), a wider cell (where the site was the same) by 0.008 eV (0.4%), and more held layers by 0.09 eV (4.8%), where the percentages are of those energies' mean size.", "method": "Plane-wave PAW DFT in our DFT code. rev-vdW-DF2 made the structures and vibrations, from starts that learned potentials proposed, and r²SCAN+rVV10, optB88-vdW and RPBE are single points on those structures. optB88-vdW is close kin to rev-vdW-DF2, so their agreement shows little, and RPBE has no dispersion, so it binds large fragments too weakly. A star marks what is adsorbed. Each fragment is alone in its cell on a clean face, where a film that grows is crowded and rough. Energies are electronic, with no zero-point energy unless they say so. The slab is Ru96, with its lowest 48 atoms held, in a cell of 1.59 nm² by 25 Å, with a dipole correction. Its k-mesh is 2×2 shifted for structures and 2×2 shifted for energies, which are extrapolated from a Gaussian smearing of 0.2 eV. Each energy had a search for lower electronic states. rev-vdW-DF2's also tested for a magnet, and the other methods have spin only where it found one. Wavenumbers are with the slab held still, so by the reduced mass the stretch of a bond to one of its atoms is too low, by up to about half where that atom is much the lighter. Reactants and products are each at their lowest found, and apart, from runs that aren't among those timed here. For a metal complex that any cycle doses, a whole silane, H2, O2, O3 and N2O, that is only among the forms in which it lands from the gas. Atoms count as bonded within 1.22 times the sum of their covalent radii plus 0.1 Å, and hollows of different stacking aren't told apart.", "search": "The learned potential PET-MAD began 64 scans, and refined the lowest. Another learned potential climbed from 32 copies of the lowest tops. DFT tried 1 of the lowest paths, and a lower one may exist. Moves between sites and conformers are taken to be faster than the step. One calculator jumped between all these structures, which is the likely cause of any warning on its trajectory's energy.", "known_errors": ["Against 15 barriers of small molecules on Ru, Rh, Ir and NiAl, derived from measurements (three are those of functionals that match molecular beams, one of them RPBE), the mean absolute error was 0.41 eV (46% of the mean size) in rev-vdW-DF2, 0.50 (55%) in r²SCAN+rVV10, 0.35 (39%) in optB88-vdW and 0.16 (18%) in RPBE. On average rev-vdW-DF2 put the 7 from the gas 0.56 eV (77%) too low, the 5 splittings on the surface 0.29 eV (31%) too low and the 3 recombinations 0.28 eV (22%) too high. In rev-vdW-DF2, 29 differences between them of over 0.2 eV (0.87 on average) were 58% off, and 86% had the right sign. So rev-vdW-DF2 missed our pass mark (0.2 eV and 25%, with differences under 50% off and 85% right in sign). RPBE met it. Trends between faces are barely tested. No measured case had a halogen, a precursor or a large ligand, or was on Mo or a silicide.", "In all 26 whole reactions that were checked against tabulated enthalpies (of metal halides, carbonyls and RuO₄), all four methods put the way from the gaseous precursor to the film too far uphill, by a mean 1.6 to 1.9 eV a molecule (47% to 57% of the mean size). Their spread doesn't show this error, and how it's shared among the steps is unknown.", "A random 162 steps were searched again on PET-MAD alone, about three times as hard and from another seed. In rev-vdW-DF2 its top was over 0.1 eV lower (about 14% of a typical barrier) in 24, and that much higher in 11. Only 10 of the lower ones were converged saddles that lead to the products, and those were at most 0.5 eV lower.", "As a test of the program alone, VASP made r²SCAN+rVV10 single points on the same structures for 1099 steps of smaller fragments without spin. Its barriers differed from our DFT code's by a mean 0.004 eV (0.6% of their mean size), and by at most 0.03."], "outcome": "On the lowest proposed path DFT couldn't converge this step's saddle, so the barrier is only an estimate, which may be too high or too low. The top is no stationary point: DFT relaxed it with its reacting coordinates held where PET-MAD's path was highest, and with springs on any other bond within the adsorbate that was about to part. Its distances from the slab were held too, as a first relaxation slid away from that point or was otherwise unsound. ", "reaction_energy_eV": {"rev-vdW-DF2": -2.09, "r²SCAN+rVV10": -2.32, "optB88-vdW": -1.95, "RPBE": -0.76, "range": "1.56 eV, 88% of their mean size (0.37 eV without RPBE)", "signs": "agree"}, "in_rev-vdW-DF2": {"apart": {"Ru(C6H6)(chd)*": "C to 1 Ru (×5)", "O*": "O to 3 Ru", "Ru(C6H6)*": "Ru to 4 Ru; C to 1 Ru (×5)", "cyclo[CH(O)CH2CH2CHCHCH]*": "O to 2 Ru; C to 2 Ru; H to 1 Ru; C to 1 Ru (×2)"}, "at_the_top": {"bonds_to_the_slab_Å": {"C2–Ru(s)": [2.21, 2.28, 2.53], "H3–Ru(s)": [1.86], "C14–Ru(s)": [2.15], "O28–Ru(s)": [2.01, 2.02, 2.03]}, "own_bonds_Å": {"Ru1–C2": 2.26, "Ru1–H3": 1.86, "C2–H3": 1.27, "Ru1–C4": 2.07, "C2–C4": 1.49, "Ru1–C6": 2.19, "C4–C6": 1.44, "C6–C8": 1.51, "C2–C14": 1.47, "C11–C14": 1.5, "Ru1–C16": 2.26, "Ru1–C18": 2.25, "C16–C18": 1.42, "Ru1–C20": 2.19, "C18–C20": 1.43, "Ru1–C22": 2.23, "C20–C22": 1.43, "Ru1–C24": 2.35, "C22–C24": 1.42, "Ru1–C26": 2.35, "C16–C26": 1.42, "C24–C26": 1.41}, "bader_charge_e": -0.95, "bader_charges_e": {"Ru1": 0.57, "C2": -0.32, "C4": -0.18, "C6": -0.09, "C8": 0.06, "C11": 0.05, "C14": -0.12, "C16": -0.08, "C18": -0.07, "C20": -0.08, "C22": -0.08, "C24": -0.05, "C26": -0.09, "O28": -0.86}, "work_function_eV": {"clean": 5.2, "with_it": 3.96}, "d_band_centre_of_the_bonded_atoms_when_clean_eV": -1.38, "largest_move_of_a_slab_atom_Å": 0.11, "wavenumbers_cm-1": "84i 15i 23 39 54 70 98 124 136 171 212 235 288 302 313 323 336 380 388 404 422 505 520 539 541 572 585 589 603 711 748 763 814 823 838 851 870 897 901 915 930 939 966 976 983 986 988 1005 1053 1097 1120 1127 1129 1135 1143 1167 1183 1248 1260 1300 1312 1314 1354 1364 1376 1411 1413 1425 1428 1479 1489 2675 2888 2903 2928 2930 2980 2992 3024 3076 3085 3087 3105 3112", "structure_Å": "Ru1 0.00 0.00 3.08; C2 1.70 -0.10 1.59; H3 0.70 -0.89 1.60; C4 1.40 1.23 2.17; H5 0.96 2.09 1.62; C6 1.69 1.29 3.58; H7 1.35 2.20 4.09; C8 2.92 0.63 4.16; H9 3.57 1.41 4.60; H10 2.65 -0.04 4.99; C11 3.71 -0.14 3.09; H12 4.28 0.61 2.50; H13 4.45 -0.81 3.54; C14 2.79 -0.90 2.17; H15 2.52 -1.91 2.50; C16 -1.06 -1.89 3.71; H17 -0.84 -2.90 3.36; C18 -0.38 -1.35 4.83; H19 0.35 -1.94 5.39; C20 -0.62 0.02 5.17; H21 -0.04 0.48 5.97; C22 -1.56 0.81 4.45; H23 -1.71 1.86 4.72; C24 -2.31 0.22 3.41; H25 -3.06 0.80 2.86; C26 -2.06 -1.12 3.06; H27 -2.59 -1.58 2.21; O28 5.01 2.79 1.29; Ru(s) 0.52 -0.56 -0.22; Ru(s) 2.23 1.56 -0.24; Ru(s) 3.16 -0.95 0.06; Ru(s) 3.99 3.65 -0.24; Ru(s) 6.55 3.27 0.06; Ru(s) 4.88 1.22 0.04"}}, "notes": ["Ru(C6H6)(chd)* is taken as it lands from the gas, with no full bond from its Ru to the slab. A form with one may be much lower, and may be the one in which it lands on another face.", "Whatever has over nine atoms other than H is in a wider cell than the rest. Each energy is taken against its own cell's clean slab."], "notes_on_the_results": {"doubts": ["Ru(C6H6)* has a ring that lies on the slab, and holds its Ru by only one carbon, so it's well on the way to splitting."]}, "run_times": ["a search for a fragment's poses with the learned potential PET-MAD (123 atoms): 1,108 s on 16 vCPUs (AMD EPYC).", "a search for a step's saddles with the learned potential PET-MAD (124 atoms): 4,808 s on 16 vCPUs (AMD EPYC).", "rev-vdW-DF2 search for a saddle and its ends in our DFT code, with the learned potential PET-MAD choosing the steps (124 atoms): 13,879 s on 16 vCPUs (AMD EPYC).", "rev-vdW-DF2 relaxation of a slab in our DFT code (96 atoms): 107 s on 16 vCPUs (Intel Xeon).", "rev-vdW-DF2 single point on a slab in our DFT code, with a search for lower electronic states, 3 runs (96 to 124 atoms): 45 to 626 s each on 16 vCPUs (AMD EPYC, Intel Xeon).", "r²SCAN+rVV10 single point on a slab in our DFT code, with a search for lower electronic states, 2 runs (96 to 124 atoms): 259 to 422 s each on 16 vCPUs (AMD EPYC, Intel Xeon).", "optB88-vdW single point on a slab in our DFT code, with a search for lower electronic states, 2 runs (96 to 124 atoms): 58 to 89 s each on 16 vCPUs (AMD EPYC, Intel Xeon).", "RPBE single point on a slab in our DFT code, with a search for lower electronic states, 2 runs (96 to 124 atoms): 39 to 84 s each on 16 vCPUs (AMD EPYC, Intel Xeon).", "searches for saddles and their ends with a learned potential, and not DFT (124 atoms): 39 s on one shared H100.", "rev-vdW-DF2 relaxation of a held top in our DFT code, with the learned potential PET-MAD choosing the steps (124 atoms): 769 s on 16 vCPUs (Intel Xeon).", "rev-vdW-DF2 force constants of an adsorbate by finite differences in our DFT code, 5 runs (124 atoms): 1,021 to 4,428 s each on 16 vCPUs (AMD EPYC, Intel Xeon)."]}